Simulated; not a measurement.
{"formula": "FrKH4", "space_group": "P1", "property": "spin–orbit splittings at the band edges", "method": {"name": "r²SCAN with spin–orbit coupling", "program": "dft", "known_error": "In our tests on 11 semiconductors with no atom heavier than tellurium, r²SCAN's split-off energies were typically 5% under the measured ones (in Carrier and Wei, arXiv:cond-mat/0403409), while its gaps are usually too narrow, and its spin splittings have had only one test against measurement (Sakano et al., arXiv:1205.3005)."}, "notes": ["The bands, and so the gap, were made self-consistent with spin–orbit coupling, with no atom moved.", "Coordinates of k are in the reciprocal axes of the conventional cell.", "The remaining notes are on the crystal's structure and ground state.", "Nearly all the compounds of Fr from which the hull is built are copies of like elements' compounds, so a missing competing phase is likelier than usual.", "The gap in r²SCAN is typically 20 to 30% too narrow, by our tests."], "structure": {"cell": {"a": 4.576, "b": 7.774, "c": 8.236, "alpha": 103.33, "beta": 106.79, "gamma": 90.54}, "sites": [["Fr", "1a", 0, 0, 0], ["Fr", "1a", 0.2639, 0.8383, 0.4881], ["K", "1a", 0.3374, 0.392, 0.5898], ["K", "1a", 0.5773, 0.4669, 0.1313], ["H", "1a", 0.1414, 0.3874, 0.2539], ["H", "1a", 0.2546, 0.6675, 0.8172], ["H", "1a", 0.4128, 0.6916, 0.8839], ["H", "1a", 0.4156, 0.1854, 0.8169], ["H", "1a", 0.6241, 0.8291, 0.2111], ["H", "1a", 0.6995, 0.0849, 0.351], ["H", "1a", 0.7324, 0.1822, 0.4012], ["H", "1a", 0.8401, 0.6115, 0.6233]], "relaxed_in": "r²SCAN", "starting_structure": "a guess, made by putting other elements into another crystal's structure, with its cell estimated from like compounds, by learned potentials and a fit to DFT's volumes"}, "values": {"r²SCAN_gap_without_the_coupling_eV": 3.21, "r²SCAN_gap_with_the_coupling_eV": 3.16, "valence_top_at": "near k = (0.02, −0.26, 0.32)", "conduction_bottom_at": "near k = (0.49, 0.07, −0.29)", "valence_spin_splitting_meV": 49, "conduction_spin_splitting_meV": 17}, "ground_state": {"method": "r²SCAN", "program": "dft", "energy_above_hull_meV_per_atom": 47, "magnetic_order": "none"}, "notes_on_the_results": {"notes": ["Without the coupling, neither edge is a threefold level that lies clear of the other bands, so no split-off energy is given.", "Spins at the valence edge: the band's two branches lie 49 meV apart, with their spins roughly along [1 0 0]. The edge is a valley away from the k-points at which time reversal makes them meet, so it has no linear coefficient. Of such points the band comes nearest to the edge at the zone-boundary point k = (0, 0.5, −0.5), 56 meV lower, near which its branches part by 2αk, with α of 0.13 eV Å roughly along [2 −1 1], 0.08 roughly along [3 1 −1], and next to nothing at right angles to both.", "Spins at the conduction edge: the band's two branches lie 17 meV apart. The edge lies 0.195 Å⁻¹ from the zone-boundary point k = (0.5, 0, −0.5), where time reversal makes them meet, and 40 meV lower than the band there. That is more than the splitting, so the edge has been moved by something else, and no linear coefficient describes it. Close to that point the band's branches part by 2αk, with α of 0.10 eV Å roughly along [3 1 2], 0.06 along [2 −2 −1], and next to nothing at right angles to both, which doesn't count as the edge's."]}, "run_times": {"this_property": ["r²SCAN+SOC single point with band energies (12 atoms, 45 k-points, with a search for the band edges over many further k-points): 5.1 min on 16 vCPUs (Intel Xeon)."]}}